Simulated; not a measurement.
{"film": "amorphous In–Ga–Zn oxide (In:Ga:Zn = 1:1:4)", "defect": "one added H", "method": "Plane-wave PAW DFT in our DFT code, at the one k-point (¼, ¼, ¼) and at the film's own fixed lattice. r²SCAN found the structures, with the middle of a smooth cutoff at 330 eV in the searches and then at 540 eV. HSE06, DD-PBE0 and HISS are single points at those structures, at 510 eV. DD-PBE0 has 1/ε∞ = 0.272 of exact exchange, by the film's calculated ε∞, and HISS is a double range-separated hybrid. An even number of electrons was relaxed without spin, and then tested for a lower magnetic state in r²SCAN, but in the hybrids only at saddles with a narrow gap. \"HSE06, relaxed\" is no single point, but has each structure converged again in HSE06. At each charge DFT relaxed starting structures about the site, and for a full shell that stayed there a learned potential proposed more. The lowest form at the site was taken, which needn't be the lowest in the cell. Where hops were searched, it then settled, step by step, into any lower minimum that it reaches with its electrons kept, either over less than 0.2 eV or, if that minimum is no hop away, by a way no higher than its lowest hop. Values are for the settled form unless they say otherwise. H was searched throughout one sphere, of radius 3.5 Å about an O, so its forms lie at different places. At +1 it's a hydroxyl. At −1 it was searched as H⁻ on metal, and separately as a hydroxyl beside two electrons that metals trap within 4.2 Å of the H, and a level takes the lower of those in each method unless it says otherwise. That second search mostly began by drawing two metals together as the O between them made way. It had no learned potential, hops or settling, so how fast its form arises is unknown, and charge 0 wasn't started from it. A formation energy has the Fermi level at the conduction edge, counts O from ½O₂ and H from ½H₂ at rest, and has Kumagai and Oba's correction for a charge's images. A level (q/q′) is the Fermi level at which those charges tie. Levels are counted from the same method's conduction edge in the perfect cell, with its atoms at rest, so a negative one is in the gap and a positive one in the band. A hop moves an O or H by over 1.5 Å to another site, or changes what an H is bonded to. It keeps any trapped electrons at every minimum and saddle on its way, and in r²SCAN has a barrier back of at least 0.15 eV. Its barrier is r²SCAN's highest saddle over the start, with no zero-point energy or correction for images. Where it has several, those within 0.1 eV of that one were tested too, and some lower ones, as where its prefactor is large. Its rate adds the waiting time over any of them that lengthens the wait by a quarter or more in some method. An untested one may still be the slowest. A rate is along that one way, and counts no time in any minimum but the start. A hop's end may fall further. A single hop may be undone, so these aren't the activation energies of diffusion. Rates are from harmonic transition-state theory with quantum modes and no thermal expansion, times Skodje and Truhlar's tunnelling factor for a parabolic barrier. A prefactor is one saddle's rate divided by exp(−barrier/kT), so it includes the zero-point energy, which the barrier leaves out. Every method's rate has r²SCAN's prefactor, in which any other mode within 15 cm⁻¹ of zero counts as 15. A site that has no such form, as one that traps nothing, has no value. A hop is a site's lowest of its sort in r²SCAN, even where the defect would sooner ionise. A site has no value where none of that sort was converged, and may have none where its search suggests a lower one, so those that have one needn't be typical. Nor has it one in a method in which the hop is shallow, with a filled level at its start or a counted saddle over the conduction edge or within 0.3 eV of it. Two sites of a cell that give the same values, as where they lead to one form, count once. Each quantity is over the sites that have it in all the methods shown, and a method that lacks over a fifth of its sites isn't shown. Sites are grouped by the metals about the vacant site, the hydroxyl's O or the hydride, and for a level about the O that was taken out.", "film's_making": "The film is modelled by 6 cubic, periodic and stoichiometric cells of 156 atoms, with no surface and no hydrogen of their own. A learned potential cooled each from a melt, at 10 K/ps from 1,900 to 700 K, at no pressure. 2 more of this film's cells were dropped for beginning to crystallise. r²SCAN relaxed the cells to zero pressure, though a cube keeps a shear stress of about 1 GPa, and aged them: it put a vacancy (neutral, and +2) or a proton at each O, or a hydride beside each metal atom, relaxed, undid that and relaxed again, and kept any form that was over 0.04 eV lower with no O–O or metal–metal bond. A wider search can still find lower ones. A sputtered or ALD film isn't made so, and its structure may differ.", "known_errors": {"levels": "At 34 sites r²SCAN's search was repeated with twice the effort and another seed. Of their 60 forms, 49 kept their energy within 0.05 eV. Seven came out lower, by up to 0.4 eV (about 30% of r²SCAN's gap), and four higher, by up to 0.75. Forms in five compositions were relaxed again in cells eight times as large, in r²SCAN at the lower cutoff and with no new search. Some bare vacancies then gave their electrons to the band, and fell by 0.4 to 1.5 eV (30% of r²SCAN's gap or more), so the small cell can hold forms that a film wouldn't. They were all three neutral ones whose filled level lay within 0.3 eV of the conduction edge, three of 13 from there to 0.7, and seven of nine at +1 within 0.6, but none of 13 deeper forms. With electrons kept at the defect, 39 levels moved by 0.05 eV (root mean square; 4% of that gap), and 81 formation energies by 0.06, but 20 others, in which more than five atoms move over 0.5 Å, by 0.18 (15%). At the same structures, 16 r²SCAN levels differed in VASP by 0.04 eV, and 40 formation energies by 0.07 (root mean squares; 3 and 5% of the gap). From each method's conduction edge, 29 levels lay on average 0.57 eV higher in r²SCAN than in the RPA with G₀W₀'s edge, and 0.40 higher in HSE06 (19 and 14% of G₀W₀'s gap). DD-PBE0's and HISS's differed from the RPA's by 2 and 5% of it (root mean squares), though their gaps are 17% wider. Those tests were made before the hydroxyl was searched at −1. With about twice the starts its energy stayed within 0.05 eV at 17 of 24 sites, fell at six, by up to 0.3 eV (about 25% of r²SCAN's gap), and rose at one, by 0.4. A site then also starts from the whole cell's other minima, which lowered about one in eight, by a median of 0.3 eV and up to 1.2. Others may be missed by as much. In cells eight times as large, 20 forms with two electrons trapped beside one H were relaxed again too. Five of the nine whose filled level lay over r²SCAN's conduction edge or within 0.3 eV of it gave them to the band, but none of 11 deeper ones. With their electrons kept, their levels moved by 0.05 eV (root mean square; 3% of r²SCAN's gap). With the hydroxyl, 13 r²SCAN levels differed in VASP by 0.02 eV (2% of the gap), and 11 lay on average 0.57 eV over the RPA's, HSE06's 0.36 over, DD-PBE0's 0.04 under and HISS's 0.06 over (19, 12, 1 and 2% of G₀W₀'s gap). The correction for images puts its whole charge at the H, which by a model of two point charges lowers its level by about 0.02 eV.", "hops": "At 34 sites r²SCAN's search was repeated with twice the effort and another seed. Of their 50 lowest barriers, 37 stayed within 0.05 eV. The rest moved by a median of 24%, and three several-fold, mostly as the defect began in another form. At the full cutoff and with opposite finite differences, 12 hops' r²SCAN prefactors moved by 0.08 of a decade (root mean square; 20%), but the harmonic approximation itself wasn't tested. Converged again in cells eight times as large, in r²SCAN at the lower cutoff, 61 barriers moved by 0.10 eV (root mean square; 12% of their mean), and most where the defect rearranges the film widely. Nine more had saddles whose filled level lay over r²SCAN's conduction edge or within 0.3 eV of it, and at least four of those ionised. Even with their electrons kept at the defect, the nine fell by 25% on average (17% in HSE06 at those structures), and two by over 75%. At the same structures, 31 r²SCAN barriers differed in VASP by 0.05 eV (root mean square; 6%). Against the RPA at the same structures, 36 barriers of defects with H were on average 12% lower in r²SCAN, and 7 to 8% in HSE06 and DD-PBE0, while HISS's scattered by 12%. For 24 of bare vacancies, the root mean square difference was 5% in HSE06 and DD-PBE0, 10% in r²SCAN and 14% in HISS. "}, "lab_check": {"levels": "We found no measured thermodynamic level or formation energy of this defect in an amorphous film, so those and their trends with composition are unchecked. r²SCAN and HSE06 make H a shallow donor in crystalline ZnO, In₂O₃ and β-Ga₂O₃, as H or muonium is observed to be, while DD-PBE0 and HISS put its (+1/−1) level 0.3 eV under β-Ga₂O₃'s conduction edge. In dense amorphous InGaZnO₄ each method makes the lowest H⁺ stabler than the lowest H⁻ up to the conduction edge, in all eight cells, and in HSE06 no neutral atom was stable at any of 58 sites, as measured carriers and muons imply. A hydroxyl beside two trapped electrons, which was searched after that check, is stabler than the cell's lowest H⁺ at the edge in one of them in DD-PBE0 and HISS, and in none in r²SCAN or HSE06. With no bar set, H⁻'s filled level there (at the 50 or so sites where it stood out from the valence band) was on average 27% shallower in HSE06 than a measured state that grows with H but may be OH's, and 3 to 6% deeper in HISS and DD-PBE0. Five of hydrogen's harmonic wavenumbers in crystalline ZnO and In₂O₃ were 5.3% from measured ones in r²SCAN (root mean square, with the stretches' anharmonicity taken out), which just misses our bar of 5%. HSE06's gap of amorphous InGaZnO₄ is 21% under measured ones, and DD-PBE0's and HISS's are 8 to 9% over.", "hops": "We found no measurement of single hops in a film, or of H⁻'s, so only H⁺'s long-range diffusion was tested. For H⁺ in crystalline In₂O₃, HSE06's diffusivity at 450 °C was 6 times the measured one, within our bar of 30 times, but its activation energy was 44% (0.21 eV) too high, which misses our bar of 25%. In amorphous InGaZnO₄, HSE06's diffusivity (a geometric mean of eight cells) was off from four measured ones by a factor of 12 (from the logarithms' root mean square), within the bar of 30, being about 12 times too low at 100 °C and 19 times too high at 400. Its activation energy was 54% (0.44 eV) over the slope through those four, which misses the bar of 25%, and the other methods' were 46 to 68% over. The search was widened after the first comparison, in which HSE06 had a factor of 14 and 61%. The four are from one study, by way of a later paper's figure, of films rich in H whose ratio we took to be 1:1:1, and don't lie on one line: deuterium's slope up to 200 °C is 0.89 eV, and H's from 300 °C is 1.29. In crystalline ZnO, where we set no bar as measured slopes disagree, HSE06's diffusivity at 300 °C was about 85 times two measured ones, which traps may lower. Models of films' anneals and transistors' drift that were built on like calculations have missed their tests against measurements."}, "density_g/cm³": 5.7, "sites": "24 in 6 cells, each chosen at random, apart from its cell's others", "mean_gap_eV": {"r²SCAN": 1.21, "HSE06": 2.37, "DD-PBE0": 3.28, "HISS": 3.27, "HSE06, relaxed": 2.42}, "sites_that_trap_no_further_electrons_in_r²SCAN,_which_alone_searched_them": 0, "other_sites_by_their_stable_charge_at_the_conduction_edge,_before_any_hop": {"r²SCAN": {"+1": 24}, "HSE06": {"+1": 23, "−1": 1}, "DD-PBE0": {"+1": 21, "−1": 3}, "HISS": {"+1": 21, "−1": 3}, "HSE06, relaxed": {"+1": 23, "−1": 1}}, "sites_whose_lowest_way_out_found_in_r²SCAN_is_to_ionise,_by_charge": {"−1": 4}, "the level (+1/−1) from the conduction edge, in eV": {"sites": 24, "mean": {"r²SCAN": 0.81, "HSE06": 0.6, "DD-PBE0": 0.22, "HISS": 0.29, "HSE06, relaxed": 0.57}, "standard_deviation": {"r²SCAN": 0.2, "HSE06": 0.22, "DD-PBE0": 0.22, "HISS": 0.25, "HSE06, relaxed": 0.21}, "least": {"r²SCAN": 0.18, "HSE06": -0.08, "DD-PBE0": -0.49, "HISS": -0.54, "HSE06, relaxed": -0.1}, "most": {"r²SCAN": 1.08, "HSE06": 0.91, "DD-PBE0": 0.54, "HISS": 0.7, "HSE06, relaxed": 0.86}, "note": "At 14 of those 24 sites it rests on a form that is shallow in r²SCAN, with a filled level over the conduction edge or within 0.3 eV of it, and half or more of such forms ionised in a larger cell."}, "the level (+1/−1) from the conduction edge once each charge has made the most downhill of its lowest few hops, if any, in eV": {"sites": 23, "mean": {"r²SCAN": 0.82, "HSE06": 0.61, "DD-PBE0": 0.23, "HISS": 0.29, "HSE06, relaxed": 0.58}, "standard_deviation": {"r²SCAN": 0.21, "HSE06": 0.23, "DD-PBE0": 0.24, "HISS": 0.27, "HSE06, relaxed": 0.23}, "least": {"r²SCAN": 0.18, "HSE06": -0.08, "DD-PBE0": -0.49, "HISS": -0.54, "HSE06, relaxed": -0.1}, "most": {"r²SCAN": 1.15, "HSE06": 0.96, "DD-PBE0": 0.57, "HISS": 0.7, "HSE06, relaxed": 0.93}, "note": "At 13 of those 23 sites it rests on a form that is shallow in r²SCAN, with a filled level over the conduction edge or within 0.3 eV of it, and half or more of such forms ionised in a larger cell."}, "the formation energy at charge +1, in eV": {"sites": 22, "mean": {"r²SCAN": -0.86, "HSE06": -0.65, "DD-PBE0": -0.28, "HISS": -0.33, "HSE06, relaxed": -0.63}, "standard_deviation": {"r²SCAN": 0.2, "HSE06": 0.23, "DD-PBE0": 0.23, "HISS": 0.28, "HSE06, relaxed": 0.22}, "least": {"r²SCAN": -1.26, "HSE06": -1.21, "DD-PBE0": -0.87, "HISS": -1.11, "HSE06, relaxed": -1.17}, "most": {"r²SCAN": -0.45, "HSE06": -0.2, "DD-PBE0": 0.2, "HISS": 0.23, "HSE06, relaxed": -0.17}, "HSE06's_mean_by_the_metals": {"GaZn2": "-0.63 at 4 sites", "InZn2": "-0.67 at 5 sites", "Zn3": "-0.73 at 5 sites"}}, "the formation energy at charge −1, in eV": {"sites": 23, "mean": {"r²SCAN": 0.78, "HSE06": 0.56, "DD-PBE0": 0.18, "HISS": 0.26, "HSE06, relaxed": 0.53}, "standard_deviation": {"r²SCAN": 0.39, "HSE06": 0.43, "DD-PBE0": 0.44, "HISS": 0.5, "HSE06, relaxed": 0.43}, "least": {"r²SCAN": -0.52, "HSE06": -0.84, "DD-PBE0": -1.28, "HISS": -1.42, "HSE06, relaxed": -0.86}, "most": {"r²SCAN": 1.59, "HSE06": 1.48, "DD-PBE0": 1.08, "HISS": 1.16, "HSE06, relaxed": 1.44}, "note": "At 14 of those 23 sites it rests on a form that is shallow in r²SCAN, with a filled level over the conduction edge or within 0.3 eV of it, and half or more of such forms ionised in a larger cell."}, "the highest filled Kohn–Sham level with over 8% on H, where that is near or over the valence edge, at charge −1, from the conduction edge, in eV": {"sites": 20, "mean": {"HSE06": -1.98, "DD-PBE0": -2.87, "HISS": -2.78, "HSE06, relaxed": -2.01}, "standard_deviation": {"HSE06": 0.2, "DD-PBE0": 0.2, "HISS": 0.22, "HSE06, relaxed": 0.2}, "least": {"HSE06": -2.26, "DD-PBE0": -3.16, "HISS": -3.09, "HSE06, relaxed": -2.34}, "most": {"HSE06": -1.61, "DD-PBE0": -2.49, "HISS": -2.36, "HSE06, relaxed": -1.65}, "HSE06's_mean_by_the_metals": {"InZn": "-2.00 at 4 sites", "Zn2": "-1.96 at 9 sites"}, "note": "It leaves out any site whose level is buried in the valence band in one of these methods, and so may be too shallow."}, "the trapped electrons' Kohn–Sham level, where it's the highest filled one, at charge −1, from the conduction edge, in eV": {"sites": 22, "mean": {"r²SCAN": -0.24, "HSE06": -0.85, "DD-PBE0": -1.66, "HISS": -1.33, "HSE06, relaxed": -0.93}, "standard_deviation": {"r²SCAN": 0.36, "HSE06": 0.49, "DD-PBE0": 0.52, "HISS": 0.6, "HSE06, relaxed": 0.44}, "least": {"r²SCAN": -0.9, "HSE06": -1.79, "DD-PBE0": -2.64, "HISS": -2.45, "HSE06, relaxed": -1.81}, "most": {"r²SCAN": 0.3, "HSE06": -0.08, "DD-PBE0": -0.83, "HISS": -0.38, "HSE06, relaxed": -0.35}, "note": "It leaves out any site whose level is buried in the valence band in one of these methods, and so may be too shallow. At 15 of those 22 sites it rests on a form that is shallow in r²SCAN, with a filled level over the conduction edge or within 0.3 eV of it, and half or more of such forms ionised in a larger cell."}, "the level (+1/−1) from the conduction edge with H⁻ alone at −1, in eV": {"sites": 24, "mean": {"r²SCAN": 0.99, "HSE06": 0.81, "DD-PBE0": 0.43, "HISS": 0.46, "HSE06, relaxed": 0.79}, "standard_deviation": {"r²SCAN": 0.14, "HSE06": 0.16, "DD-PBE0": 0.16, "HISS": 0.18, "HSE06, relaxed": 0.16}, "least": {"r²SCAN": 0.76, "HSE06": 0.57, "DD-PBE0": 0.18, "HISS": 0.18, "HSE06, relaxed": 0.55}, "most": {"r²SCAN": 1.24, "HSE06": 1.08, "DD-PBE0": 0.69, "HISS": 0.78, "HSE06, relaxed": 1.05}}, "the formation energy at charge −1 with H⁻ alone, in eV": {"sites": 24, "mean": {"r²SCAN": 1.13, "HSE06": 0.97, "DD-PBE0": 0.57, "HISS": 0.59, "HSE06, relaxed": 0.94}, "standard_deviation": {"r²SCAN": 0.29, "HSE06": 0.31, "DD-PBE0": 0.32, "HISS": 0.36, "HSE06, relaxed": 0.31}, "least": {"r²SCAN": 0.64, "HSE06": 0.47, "DD-PBE0": 0.08, "HISS": 0.1, "HSE06, relaxed": 0.44}, "most": {"r²SCAN": 1.65, "HSE06": 1.48, "DD-PBE0": 1.08, "HISS": 1.18, "HSE06, relaxed": 1.44}, "HSE06's_mean_by_the_metals": {"InZn": "0.82 at 4 sites", "Zn2": "0.92 at 9 sites"}}, "the energy at charge −1 of the hydroxyl beside trapped electrons, over H⁻'s, in eV": {"sites": 22, "mean": {"r²SCAN": -0.37, "HSE06": -0.46, "DD-PBE0": -0.43, "HISS": -0.34, "HSE06, relaxed": -0.46}, "standard_deviation": {"r²SCAN": 0.36, "HSE06": 0.39, "DD-PBE0": 0.4, "HISS": 0.46, "HSE06, relaxed": 0.38}, "least": {"r²SCAN": -1.16, "HSE06": -1.31, "DD-PBE0": -1.36, "HISS": -1.54, "HSE06, relaxed": -1.3}, "most": {"r²SCAN": 0.26, "HSE06": 0.21, "DD-PBE0": 0.25, "HISS": 0.37, "HSE06, relaxed": 0.19}, "note": "At 15 of those 22 sites it rests on a form that is shallow in r²SCAN, with a filled level over the conduction edge or within 0.3 eV of it, and half or more of such forms ionised in a larger cell."}, "the barrier of the lowest hop found at charge +1 (the proton moves to another O), in eV": {"sites": 21, "mean": {"r²SCAN": 0.59, "HSE06": 0.62, "DD-PBE0": 0.63, "HISS": 0.67, "HSE06, relaxed": 0.62}, "standard_deviation": {"r²SCAN": 0.2, "HSE06": 0.22, "DD-PBE0": 0.22, "HISS": 0.23, "HSE06, relaxed": 0.22}, "least": {"r²SCAN": 0.23, "HSE06": 0.25, "DD-PBE0": 0.27, "HISS": 0.33, "HSE06, relaxed": 0.25}, "most": {"r²SCAN": 1.0, "HSE06": 1.04, "DD-PBE0": 1.03, "HISS": 1.2, "HSE06, relaxed": 1.04}, "HSE06's_mean_by_the_metals": {"GaZn2": "0.72 at 4 sites", "InZn": "0.63 at 3 sites", "InZn2": "0.59 at 3 sites", "Zn3": "0.60 at 5 sites"}}, "log10 of the rate per second of the lowest hop found at charge +1 (the proton moves to another O), at 100 °C": {"sites": 21, "mean": {"r²SCAN": 6.1, "HSE06": 5.7, "DD-PBE0": 5.6, "HISS": 5.2, "HSE06, relaxed": 5.8}, "standard_deviation": {"r²SCAN": 2.9, "HSE06": 3.1, "DD-PBE0": 3.1, "HISS": 3.2, "HSE06, relaxed": 3.1}}, "log10 of the rate per second of the lowest hop found at charge +1 (the proton moves to another O), at 250 °C": {"sites": 20, "mean": {"r²SCAN": 8.1, "HSE06": 7.8, "DD-PBE0": 7.7, "HISS": 7.3, "HSE06, relaxed": 7.8}, "standard_deviation": {"r²SCAN": 2.1, "HSE06": 2.2, "DD-PBE0": 2.2, "HISS": 2.3, "HSE06, relaxed": 2.2}}, "log10 of the rate per second of the lowest hop found at charge +1 (the proton moves to another O), at 400 °C": {"sites": 20, "mean": {"r²SCAN": 9.2, "HSE06": 9.0, "DD-PBE0": 8.9, "HISS": 8.6, "HSE06, relaxed": 9.0}, "standard_deviation": {"r²SCAN": 1.6, "HSE06": 1.7, "DD-PBE0": 1.7, "HISS": 1.7, "HSE06, relaxed": 1.7}}, "the barrier of the lowest hop found at charge −1 (H moves among the metals), in eV": {"sites": 21, "mean": {"r²SCAN": 0.69, "HSE06": 0.72, "DD-PBE0": 0.73, "HISS": 0.77, "HSE06, relaxed": 0.72}, "standard_deviation": {"r²SCAN": 0.27, "HSE06": 0.3, "DD-PBE0": 0.3, "HISS": 0.37, "HSE06, relaxed": 0.3}, "least": {"r²SCAN": 0.25, "HSE06": 0.22, "DD-PBE0": 0.21, "HISS": 0.13, "HSE06, relaxed": 0.22}, "most": {"r²SCAN": 1.29, "HSE06": 1.31, "DD-PBE0": 1.32, "HISS": 1.53, "HSE06, relaxed": 1.3}, "HSE06's_mean_by_the_metals": {"InZn": "0.91 at 3 sites", "Zn2": "0.58 at 9 sites"}, "note": "In r²SCAN the defect would probably ionise first at 2 of them."}, "log10 of the rate per second of the lowest hop found at charge −1 (H moves among the metals), at 100 °C": {"sites": 21, "mean": {"r²SCAN": 3.7, "HSE06": 3.4, "DD-PBE0": 3.3, "HISS": 2.6, "HSE06, relaxed": 3.4}, "standard_deviation": {"r²SCAN": 3.5, "HSE06": 3.8, "DD-PBE0": 3.9, "HISS": 4.7, "HSE06, relaxed": 3.8}}, "log10 of the rate per second of the lowest hop found at charge −1 (H moves among the metals), at 250 °C": {"sites": 21, "mean": {"r²SCAN": 6.4, "HSE06": 6.1, "DD-PBE0": 6.1, "HISS": 5.6, "HSE06, relaxed": 6.1}, "standard_deviation": {"r²SCAN": 2.5, "HSE06": 2.7, "DD-PBE0": 2.8, "HISS": 3.3, "HSE06, relaxed": 2.7}}, "log10 of the rate per second of the lowest hop found at charge −1 (H moves among the metals), at 400 °C": {"sites": 21, "mean": {"r²SCAN": 7.8, "HSE06": 7.7, "DD-PBE0": 7.6, "HISS": 7.2, "HSE06, relaxed": 7.6}, "standard_deviation": {"r²SCAN": 1.9, "HSE06": 2.1, "DD-PBE0": 2.1, "HISS": 2.6, "HSE06, relaxed": 2.1}}, "the barrier of the lowest hop found at charge −1 (from H on metal to a hydroxyl), in eV": {"sites": 11, "mean": {"HSE06": 1.17, "DD-PBE0": 1.2, "HISS": 1.35, "HSE06, relaxed": 1.16}, "standard_deviation": {"HSE06": 0.23, "DD-PBE0": 0.24, "HISS": 0.28, "HSE06, relaxed": 0.23}, "least": {"HSE06": 0.86, "DD-PBE0": 0.87, "HISS": 0.88, "HSE06, relaxed": 0.86}, "most": {"HSE06": 1.49, "DD-PBE0": 1.53, "HISS": 1.73, "HSE06, relaxed": 1.49}, "note": "In r²SCAN the defect would probably ionise first at 2 of them, and the hop is shallow at 7 of them, where a larger cell would probably lower its barrier."}, "log10 of the rate per second of the lowest hop found at charge −1 (from H on metal to a hydroxyl), at 100 °C": {"sites": 11, "mean": {"HSE06": -1.4, "DD-PBE0": -1.9, "HISS": -4.0, "HSE06, relaxed": -1.4}, "standard_deviation": {"HSE06": 2.9, "DD-PBE0": 3.0, "HISS": 3.4, "HSE06, relaxed": 2.9}}, "log10 of the rate per second of the lowest hop found at charge −1 (from H on metal to a hydroxyl), at 250 °C": {"sites": 11, "mean": {"HSE06": 2.8, "DD-PBE0": 2.5, "HISS": 1.0, "HSE06, relaxed": 2.8}, "standard_deviation": {"HSE06": 2.1, "DD-PBE0": 2.1, "HISS": 2.4, "HSE06, relaxed": 2.1}}, "log10 of the rate per second of the lowest hop found at charge −1 (from H on metal to a hydroxyl), at 400 °C": {"sites": 11, "mean": {"HSE06": 5.2, "DD-PBE0": 4.9, "HISS": 3.8, "HSE06, relaxed": 5.2}, "standard_deviation": {"HSE06": 1.7, "DD-PBE0": 1.7, "HISS": 1.8, "HSE06, relaxed": 1.7}}}